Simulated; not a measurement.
{"formula": "YAu2Zn", "space_group": "Fm-3m", "property": "optical response and colour of a metal", "method": {"name": "r²SCAN", "program": "dft", "known_error": "In our tests on 21 metals, its reflectance near 633 nm missed the measured one by 4 percentage points in the median, but by 19 to 28 in copper, TiN and AuAl₂, and in an earlier test by 38 in VN."}, "notes": ["The spectrum is that of independent particles, without local fields or spin–orbit coupling. The free electrons' damping isn't calculated, but taken as 0.1 eV. The transitions between bands are smeared by 0.1 eV, and their lifetimes, which would smooth peaks and dips, are left out.", "A reflectance is a flat surface's at normal incidence, and the colour is that of its mirror reflection in daylight. They and ε are means over polarisations. The film is free-standing and has that mean ε, and the sunlight is AM1.5G. The sphere is far smaller than the wavelength, and a value for a range is a mean over photon energy. The dip is the lowest clear local minimum from 390 to 750 nm, and its place is only rough.", "r²SCAN puts the filled d bands of Au too high, so any transitions from them begin too low, in a true metal by some tenths of an eV.", "The lowest plasmon is taken as the first energy at which ε₁ rises through zero with an ε₂ under 2, or under 5 if that zero is sharp. The strongest peak of energy loss can lie far higher. Over 8 eV ε₁ often grazes zero, so the plasmon can be many eV wide, and another zero could have counted. Its energy hasn't been tested against measurement."], "values": {"unscreened_plasma_energy_of_free_electrons_eV": 6.78, "lowest_plasmon_eV": 12.11, "interband_onset_eV": null, "reflectance_percent": {"450 nm": 51, "550 nm": 72, "633 nm": 78, "650 nm": 79}, "permittivity_at_633_nm": {"ε1": -13, "ε2": 7.7}, "dip_in_reflectance": {"wavelength_nm": 390, "reflectance_percent": 34}, "interband_ε2": {"0.5 eV": 81, "0.75 eV": 46, "1 eV": 32, "1.25 eV": 20, "1.5 eV": 11, "2 eV": 7.0, "3 eV": 4.9, "5 eV": 7.6}, "plasmonic_quality_−ε1/ε2_at_633_nm": 1.7, "colour_CIELAB": {"L*": 88, "a*": -3, "b*": 18, "C*": 18}, "sunlight_absorbed_by_an_opaque_piece_percent": 23, "daylight_through_a_10_nm_film_percent": 44, "absorption_of_a_small_sphere_in_water_um2_per_um3": {"400 to 700 nm": 35, "700 to 1350 nm": 2.3}, "mean_interband_ε2_from_800_to_2500_nm": 34}, "structure": {"cell": {"a": 6.781}, "sites": [["Y", "4a", 0, 0, 0], ["Au", "8c", 0.25, 0.25, 0.25], ["Zn", "4b", 0.5, 0.5, 0.5]], "relaxed_in": "r²SCAN", "starting_structure": "a guess, made by putting other elements into another crystal's structure, and relaxing or resizing it with learned potentials"}, "ground_state": {"method": "r²SCAN", "program": "dft", "energy_above_hull_meV_per_atom": 73, "magnetic_order": "none"}, "notes_on_the_results": {"notes": ["The mean ε₁ first rises through zero at 3.59 eV, but with an ε₂ of 5.6 that is too damped to count as a plasmon. The lowest zero that is sharp, or has little loss, is the plasmon at 12.11 eV.", "Up to 8 eV, the mean ε₂ of the transitions between bands has a local peak of 7.9 at 4.9 eV. It is already over 1 at 0.3 eV, the lowest energy that is looked at, so no onset is given. A clear window, in which it stays under 1 just above the plasmon, is looked for only where the plasmon lies under 5 eV.", "Between 0.5 and 5 eV, a small sphere of it in water absorbs with its most prominent peak at 2.75 eV, where its cross-section for each volume is 64 μm² per μm³ and ε is −3.4 + 4.6i. The sphere's plasmon needs ε₁ near −3.5 and a small ε₂."]}, "run_times": {"this_property": ["r²SCAN single point with independent-particle optics (4 atoms, 9×9×9 k-mesh, 61 bands, k·p interpolation between the k-points): 24 s on 4 vCPUs (Intel Xeon)."]}}